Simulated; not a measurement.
{"formula": "Ba3La2Cr2Ti3O15", "space_group": "Cmmm", "property": "electronic permittivity and Born charges", "method": {"name": "HSE06 perturbation theory, with the ions held, on the structure from r²SCAN+U (U = 1 eV on Cr and 1.4 eV on Ti), in its magnetic order", "program": "dft", "known_error": "In our tests of HSE06 on 15 magnetic insulators, beside four in which it gave no value or didn't finish, the electronic permittivity was typically 6% from the measured one, and no crystal's mean error was much over 10%, except in two compounds of Eu, whose values were 20 and 51% too high."}, "notes": ["The indices and the reflectance, at normal incidence, hold well below the gap and above the vibrations, and the polarisability is by Clausius and Mossotti's relation. A single permittivity is a mean over directions, and the single index and the reflectance follow from the mean electronic permittivity. The principal indices are listed lowest first, and the birefringence is their spread.", "Tensors have x along a and y in the plane of a and b, and a Born tensor is that of the atom at its site's listed position, with a row for each direction of the field. An element's sites are numbered in the structure's order.", "The remaining notes are on the crystal's structure and ground state.", "In our tests on oxides, the gap in r²SCAN with a U missed measured ones by 0.5 eV on average, and was about as often too wide as too narrow.", "r²SCAN+U can choose the wrong magnetic order, or give one to a crystal that really has none."], "caution": "Some of these results are doubtful; see the notes after them.", "structure": {"cell": {"a": 5.611, "b": 27.81, "c": 3.951}, "sites": [["Ba", "2a", 0, 0, 0], ["Ba", "4i", 0, 0.3977, 0], ["La", "4i", 0, 0.2029, 0], ["Cr", "4j", 0, 0.2988, 0.5], ["Ti", "2c", 0.5, 0, 0.5], ["Ti", "4j", 0, 0.1025, 0.5], ["O", "2b", 0.5, 0, 0], ["O", "4f", 0.25, 0.25, 0.5], ["O", "4i", 0, 0.1042, 0], ["O", "4i", 0, 0.295, 0], ["O", "8q", 0.2366, 0.1533, 0.5], ["O", "8q", 0.2494, 0.4489, 0.5]], "relaxed_in": "r²SCAN+U (U = 1 eV on Cr and 1.4 eV on Ti)", "starting_structure": "a calculated one from the Materials Project"}, "values": {"electronic_permittivity": 5.26, "refractive_index": 2.29, "principal_refractive_indices": [2.286, 2.288, 2.307], "birefringence": 0.021, "reflectance_below_the_gap": 0.154, "electronic_polarisability_Å3_per_formula_unit": 43.2, "electronic_permittivity_tensor": [[5.23, 0, 0], [0, 5.32, 0], [0, 0, 5.23]], "born_charges_e": [{"site": "Ba1", "mean": 2.75, "tensor": [[2.79, 0, 0], [0, 2.68, 0], [0, 0, 2.79]]}, {"site": "Ba2", "mean": 2.8, "tensor": [[2.9, 0, 0], [0, 2.73, 0], [0, 0, 2.77]]}, {"site": "La", "mean": 4.36, "tensor": [[4.07, 0, 0], [0, 4.62, 0], [0, 0, 4.37]]}, {"site": "Cr", "mean": 3.62, "tensor": [[3.86, 0, 0], [0, 3.45, 0], [0, 0, 3.55]]}, {"site": "Ti1", "mean": 6.87, "tensor": [[6.74, 0, 0], [0, 6.84, 0], [0, 0, 7.02]]}, {"site": "Ti2", "mean": 6.56, "tensor": [[6.29, 0, 0], [0, 6.79, 0], [0, 0, 6.61]]}, {"site": "O1", "mean": -3.23, "tensor": [[-2.07, 0, 0], [0, -2.02, 0], [0, 0, -5.6]]}, {"site": "O2", "mean": -2.7, "tensor": [[-3.04, 0.75, 0], [0.78, -2.87, 0], [0, 0, -2.19]]}, {"site": "O3", "mean": -3.14, "tensor": [[-2.0, 0, 0], [0, -2.14, 0], [0, 0, -5.27]]}, {"site": "O4", "mean": -2.65, "tensor": [[-2.14, 0, 0], [0, -2.22, 0], [0, 0, -3.59]]}, {"site": "O5", "mean": -2.84, "tensor": [[-3.16, -1.22, 0], [-1.09, -3.29, 0], [0, 0, -2.09]]}, {"site": "O6", "mean": -3.18, "tensor": [[-3.69, 1.67, 0], [1.67, -3.76, 0], [0, 0, -2.08]]}]}, "ground_state": {"method": "r²SCAN+U", "program": "dft", "energy_above_hull_meV_per_atom": 13, "magnetic_order": "antiferromagnetic"}, "notes_on_the_results": {"notes": ["The structure's stability wasn't tested in HSE06. In r²SCAN+U a vibration at Γ is imaginary, at 66i cm⁻¹."]}, "run_times": {"this_property": ["HSE06 single point (50 atoms, 15 k-points, spin-polarised): 1.7 min on 16 vCPUs (AMD EPYC).", "HSE06 DFPT permittivity and Born charges with their ground state (50 atoms, 15 k-points, spin-polarised): 1.9 h on 32 vCPUs (AMD EPYC).", "Together these used 62 vCPU-hours."]}}